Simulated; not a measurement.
{"formula": "GeNb2Te4", "space_group": "P2_1/c", "property": "point defect", "of": {"defect": "N on Te's site", "site": ["Te", "4e", 0.3733, 0.7387, 0.1185]}, "method": {"name": "HSE06 supercell at one k-point, with the atoms held where r²SCAN+rVV10 left them after a search in PBEsol, and corrected for its size", "program": "VASP 6.6.1, with our DFT code for the band gap and the permittivities, and pydefect 0.10.1 for the correction", "known_error": "Only two deep acceptors' levels were checked, which were 0.06 and 0.13 eV deeper than measured; those tests had no host whose gap r²SCAN closes."}, "caution": "Some of these results are doubtful; see the notes after them.", "values": {"host_band_gap_eV": 0.24, "stable_charges": [0], "further_charges_may_be_stable": true, "transition_levels": []}, "structure": {"cell": {"a": 6.483, "b": 7.947, "c": 15.053, "beta": 107.4}, "sites": [["Ge", "4e", 0.25, 0.1253, 0.2495], ["Nb", "4e", 0.144, 0.715, 0.7499], ["Nb", "4e", 0.3558, 0.0344, 0.7503], ["Te", "4e", 0.0564, 0.011, 0.3813], ["Te", "4e", 0.1266, 0.5112, 0.3819], ["Te", "4e", 0.3733, 0.7387, 0.1185], ["Te", "4e", 0.4447, 0.241, 0.1182]], "relaxed_in": "r²SCAN+rVV10", "starting_structure": "a calculated one from the Materials Project"}, "ground_state": {"method": "r²SCAN+rVV10", "program": "our DFT code", "energy_above_hull_meV_per_atom": 0, "magnetic_order": "none"}, "notes_on_the_results": {"notes": ["Charges from +1 to −1 were calculated, in a supercell of 56 atoms whose images lie 10.3 Å apart. There, at one mean-value k-point, away from Γ, VASP relaxed ten defect structures with PBEsol, and then, with r²SCAN+rVV10, the best at each charge that the defect held. A relaxation stops, often at its first step in the second functional, once it is predicted to gain under 4 meV more in the first or 8 meV in the second, and that gain is counted. One that runs out of steps may have up to 50 meV left. The size correction (after Kumagai and Oba) uses a static permittivity of 10 to 24 by axis, from our DFT code's perturbation theory with r²SCAN. That functional gives this crystal a direct gap of only 0.33 eV, so the permittivity is a rough one, from a coarse k-mesh that avoids the points of high symmetry. Of three sites it is on the one that is lowest at a charge of −1, by 0.00 and 0.02 eV in PBEsol. Its other charges were started only there, and on another site its levels may differ. Of the four sites that Te has, only three were calculated.", "VASP then ran HSE06 on three of the defect's structures and on the perfect cell, with the atoms held. Those are the states that were stable in r²SCAN or might become so, and the hybrid hasn't tested any other charge. The valence-band top is the perfect cell's highest level, moved by r²SCAN's step from its k-point to the true top, and the gap of 0.2 eV is HSE06's by our DFT code. Spin–orbit coupling is left out, and may narrow that gap by up to a few tenths of an eV.", "The defect is neutral at every Fermi level, with no level found in the gap. No positive state was found to be stable in the gap (though the crossing (+1/0) lies only 0.06 eV inside the valence band). No negative state was found to be stable in the gap (though the crossing (0/−1) lies only 0.10 eV inside the conduction band).", "Counting from the valence-band top, the study from r²SCAN+rVV10's energies, in the same gap, has (0/−1) at 0.19 eV.", "At a charge of 0, with one unpaired electron and 74% of the atoms' spin on five Nb and one N, it has 3 Nb at 2.05 to 2.28 Å, 1 Ge at 2.20 Å and 1 Te at 3.26 Å, where Te had 1 Ge at 2.80 Å, 3 Nb at 2.83 to 2.97 Å and 1 Te at 3.32 Å, and lies 1.0 Å off the site.", "In our runs such a defect very seldom keeps an odd electron at every Fermi level, so another stable charge and its level may well have been missed. Only the nearest neighbours are listed, so longer bonds may be left out.", "The remaining notes are on the crystal's structure and ground state.", "The ground state's band edges weren't searched for again with spin–orbit coupling, so its gap with that may be too wide.", "In r²SCAN+rVV10, a gap as narrow as this crystal's is often half the real one, or less."]}, "run_times": {"this_property": ["Our DFT code, r²SCAN single point, 2 runs (28 atoms): 11 s (18 k-points) and 24 s (60 k-points) on 16 vCPUs.", "Our DFT code, r²SCAN single point with band energies, 2 runs (28 atoms, 36 k-points): 84 s (bands at 14 k-points) and 2.0 min (bands at 92 k-points) on 4 vCPUs (Intel Xeon).", "Our DFT code, HSE06 single point with band energies, 2 runs (28 atoms, 16 k-points): 5.4 min (bands at 1 k-point) and 6.4 min (bands at 5 k-points) on 32 vCPUs (AMD EPYC).", "Our DFT code, HSE06 single point (28 atoms, 16 k-points): 6.3 min on 32 vCPUs (AMD EPYC).", "Our DFT code, r²SCAN single point with band energies (28 atoms, 30 k-points, bands at 4 k-points): 15 s on 16 vCPUs (AMD EPYC).", "Our DFT code, r²SCAN DFPT permittivity and Born charges with their ground state (28 atoms, 18 k-points): 22 min on 16 vCPUs (AMD EPYC).", "Our DFT code, r²SCAN DFPT Γ-point phonons with their ground state (28 atoms, 18 k-points): 3.6 h on 16 vCPUs (AMD EPYC).", "pydefect, finite-size charge corrections, 12 runs: 2 to 3 s each on 4 vCPUs (AMD EPYC), summing to 26 s.", "Its runs, timed or not, include those on the perfect crystal, and the semilocal search for the defect's structures."]}}